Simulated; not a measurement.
{"formula": "CsCeCdS3", "space_group": "Cmcm", "property": "refractive index and optical absorption", "method": {"name": "r²SCAN+rVV10 by independent particles, moved to HSE06's gap, without excitons, local fields, phonons or spin–orbit coupling", "program": "dft", "known_error": "We have no test on magnets, and in our tests on 54 other crystals with direct gaps over 1.2 eV, it missed the refractive index measured below the gap by 3% on average."}, "notes": ["Spin–orbit coupling, which is left out, splits a partly filled f shell, and may change the gap and this spectrum markedly.", "The onsets share the error of HSE06's gap. We have no test on such magnets, and in our tests on 44 magnetic insulators of 3d metals HSE06 missed the measured gap by 0.7 eV on average.", "The remaining notes are on the crystal's structure and ground state.", "r²SCAN leaves the 4f electron of trivalent Ce at the Fermi level, which can make an insulator a metal. A partly filled 4f shell has several states in r²SCAN, and a calculation can end in one that is up to 0.1 eV per atom above the lowest.", "r²SCAN+rVV10 can choose the wrong magnetic order, or give one to a crystal that really has none."], "caution": "Some of these results are doubtful; see the notes after them.", "structure": {"cell": {"a": 4.269, "b": 15.203, "c": 11.074}, "sites": [["Cs", "4c", 0, 0.2603, 0.25], ["Ce", "4a", 0, 0, 0], ["Cd", "4c", 0, 0.5414, 0.25], ["S", "4c", 0, 0.9439, 0.25], ["S", "8f", 0, 0.3795, 0.5533]], "relaxed_in": "r²SCAN+rVV10", "starting_structure": "a calculated one from the Open Quantum Materials Database"}, "values": {"refractive_index_at_long_wavelengths": 2.0, "electronic_permittivity": 4.0, "refractive_index_at_589_nm": 2.05, "refractive_index_at_589_nm_by_polarisation": {"along a": 2.08, "along b": 1.99, "along c": 2.07}, "birefringence_at_long_wavelengths": 0.086, "birefringence_at_589_nm": 0.096, "abbe_number": 30, "onset_of_direct_absorption_at_1_per_μm_eV": 3.48, "onset_above_band_gap_eV": 0.03, "onset_of_direct_absorption_at_10_per_μm_eV": 5.55, "direct_absorption_at_589_nm_per_μm": 0, "efficiency_of_an_ideal_solar_cell_0.5_μm_thick_by_direct_absorption_percent": 0.4}, "ground_state": {"method": "r²SCAN+rVV10", "program": "dft", "energy_above_hull_meV_per_atom": 0, "magnetic_order": "antiferromagnetic"}, "notes_on_the_results": {"notes": ["Every transition is moved up by 2.37 eV, which makes the least direct gap 3.46 eV, as in HSE06. That is also its band gap.", "The transition across r²SCAN+rVV10's least direct gap is forbidden or nearly so: its Kane energy 2|p|²/m is under 0.01 eV. No transition at that point up to 3.0 eV higher has a mean Kane energy of 1 eV.", "Some polarisation reaches 1 per μm at 3.47 eV, but from 3.57 to 3.91 eV none does, and only at 4.12 eV do they all. By axis, it is first reached at 3.48 eV along a, 4.12 eV along b and 3.47 eV along c. In between, the strongest absorption falls back to 0.02 per μm, at 3.66 eV.", "Up to 10 eV, the mean ε₂, smoothed by 0.1 eV, has peaks of 0.17 at 4.2 eV, 6.9 at 7.1 eV and 6.0 at 9.3 eV.", "The shift exceeds the gap that it corrects, so the strength of the absorption near the edge is uncertain. Where that absorption is strong, the index is uncertain too, even at long wavelengths. In a magnet one shift for all transitions is crude, and those within an ion's own shell, which colour many such crystals, are missing. r²SCAN+rVV10 misplaces the f levels of Ce, so the transitions from or to them are unreliable.", "A weaker band lies below the main absorption, and the onset at 1 per μm may be either's.", "The remaining notes are on the crystal's structure and ground state.", "Beside the open 4f shell of trivalent Ce, the gap in r²SCAN+rVV10 usually opens at the 4f levels, and one of this size was typically a third of HSE06's in our tests."]}, "run_times": {"this_property": ["HSE06 single point with band energies (24 atoms, 12 k-points, bands at 7 k-points, spin-polarised): 15 min on 32 vCPUs (Intel Xeon).", "r²SCAN+rVV10 single point with independent-particle optics, 2 runs (24 atoms, 72 k-points, spin-polarised): 1.8 min (1 k-point for the optics, 86 empty bands) and 60 min (174 empty bands, k·p interpolation between the k-points) on 16 vCPUs (Intel Xeon).", "Together these used 25 vCPU-hours."]}}